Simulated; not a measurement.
{"formula": "Mg2NiNb2O8", "space_group": "C2/c", "property": "phonon spectrum", "method": {"name": "harmonic phonons by finite displacements in r²SCAN+U", "program": "The DFT code for the forces and phonopy 4.13 for the interpolation, with our own scripts for the force constants and sums", "known_error": "In our tests of r²SCAN on magnetic insulators, mostly with a U, the highest optical frequency at Γ, without any longitudinal shift, was typically 1% from the measured one and at worst 35% (17 crystals), and the entropy, which lacks the spins' part, up to 22% too low (4)."}, "notes": ["The force constants are from frozen waves at 6 distinct wavevectors, on a superlattice that is at least 10 Å across.", "The LO–TO splitting is from Born charges and ε∞ found by perturbation theory with PBEsol+U, on the crystal as relaxed in PBEsol+U, with a U of 6.2 eV on Ni, so the longitudinal modes and the highest frequency are less sure than the rest.", "The sums over the modes are given whether or not the crystal survives to each temperature, and leave out anharmonicity, thermal expansion and the spins' part.", "An instability between the calculated wavevectors could be missed, as could a weak one to a uniform strain.", "The Debye temperature is that of a Debye spectrum with the same mean frequency, and can lie far from the usual one, which rests on the sound waves.", "The dispersion's lines are in the reciprocal axes of the conventional cell, and run from Γ up to the wave that doubles the primitive cell. A point with * is interpolated, which is least sure for the lowest branches, and can make a real mode imaginary. At ζ = 0 the longitudinal modes have their shift for that direction.", "Wavevectors q are in the reciprocal axes of the conventional cell.", "The remaining notes are on the crystal's structure and ground state.", "In our tests on oxides of divalent Mn or Ni, the gap in r²SCAN with a U was mostly too narrow, by up to 1.8 eV.", "r²SCAN+U can choose the wrong magnetic order, or give one to a crystal that really has none."], "caution": "The crystal's structure or ground state is in some doubt; see the notes after the results.", "values": {"has_imaginary_modes": false, "highest_frequency_cm-1": 864, "optical_frequencies_at_gamma_cm-1": [108, 109, 114, 129, 152, 158, 170, 174, 188, 193, 199, 206, 206, 210, 215, 226, 228, 238, 252, 255, 259, 260, 270, 272, 275, 289, 289, 301, 301, 304, 320, 330, 336, 343, 344, 346, 350, 353, 364, 380, 381, 388, 408, 420, 425, 426, 439, 446, 461, 480, 481, 481, 490, 495, 497, 502, 532, 533, 542, 544, 545, 584, 593, 594, 599, 600, 606, 671, 681, 697, 773, 783, 802, 813, 860], "frequencies_at_zone_boundary_cm-1": {"q = (1, 0, 0)": [56, 58, 64, 68, 111, 124, 129, 152, 161, 162, 165, 189, 190, 191, 192, 210, 210, 223, 224, 229, 238, 255, 256, 262, 268, 270, 272, 290, 290, 295, 296, 301, 318, 329, 331, 339, 342, 346, 347, 355, 359, 370, 370, 389, 393, 399, 424, 425, 427, 433, 464, 468, 479, 487, 489, 491, 498, 504, 520, 524, 526, 545, 552, 573, 579, 582, 593, 600, 607, 621, 688, 689, 770, 784, 800, 802, 833, 860], "q = (1/2, 1/2, 0)": [80, 93, 106, 107, 113, 125, 145, 155, 158, 171, 191, 194, 196, 199, 200, 207, 209, 233, 234, 241, 248, 251, 253, 265, 269, 272, 278, 279, 281, 291, 292, 299, 305, 309, 317, 320, 337, 344, 365, 369, 374, 380, 380, 395, 400, 406, 411, 421, 421, 424, 438, 439, 471, 476, 486, 488, 506, 507, 513, 526, 533, 538, 550, 554, 581, 589, 598, 611, 649, 666, 668, 695, 721, 753, 776, 836, 842, 857], "q = (1, 0, 1/2)": [92, 92, 120, 120, 126, 126, 144, 144, 152, 152, 180, 180, 189, 189, 210, 210, 220, 220, 226, 226, 238, 238, 253, 253, 265, 265, 279, 279, 289, 289, 304, 304, 311, 311, 322, 322, 324, 324, 359, 359, 372, 372, 384, 384, 390, 390, 405, 405, 427, 427, 449, 449, 470, 470, 504, 504, 507, 507, 528, 528, 535, 535, 554, 554, 584, 584, 616, 616, 678, 678, 682, 682, 733, 733, 803, 803, 837, 837], "q = (0, 0, 1/2)": [94, 94, 116, 116, 126, 126, 143, 143, 169, 169, 171, 171, 181, 181, 211, 211, 224, 224, 226, 226, 239, 239, 255, 255, 265, 265, 270, 270, 289, 289, 294, 294, 317, 317, 329, 329, 336, 336, 348, 348, 370, 370, 378, 378, 395, 395, 408, 408, 429, 429, 449, 449, 469, 469, 502, 502, 509, 509, 532, 532, 533, 533, 554, 554, 590, 590, 614, 614, 641, 641, 719, 719, 730, 730, 803, 803, 833, 833], "q = (1/2, 1/2, 1/2)": [117, 119, 128, 129, 136, 141, 147, 150, 156, 162, 162, 163, 203, 204, 206, 211, 222, 231, 234, 239, 244, 247, 249, 252, 255, 266, 269, 276, 279, 287, 304, 309, 309, 313, 328, 330, 339, 344, 354, 356, 359, 368, 381, 384, 398, 399, 404, 405, 412, 416, 436, 438, 464, 469, 487, 492, 508, 510, 533, 539, 541, 541, 549, 560, 566, 586, 630, 637, 643, 664, 689, 705, 722, 725, 795, 803, 838, 840]}, "dispersion_cm-1": {"(ζ, 0, 0)": {"ζ = 0": [0, 0, 0, 108, 109, 114, 129, 152, 158, 170, 174, 191, 195, 199, 206, 206, 210, 215, 226, 228, 238, 252, 256, 260, 270, 272, 275, 277, 289, 301, 301, 304, 319, 321, 330, 336, 343, 344, 346, 353, 364, 366, 380, 381, 389, 408, 420, 425, 426, 446, 461, 467, 480, 481, 483, 495, 497, 498, 522, 532, 533, 542, 545, 558, 584, 593, 594, 599, 606, 616, 681, 697, 773, 783, 790, 802, 829, 860], "ζ = 1/2*": [31, 32, 62, 88, 91, 123, 143, 156, 160, 166, 167, 183, 190, 197, 201, 206, 209, 222, 227, 227, 238, 252, 258, 259, 268, 269, 277, 285, 290, 297, 300, 301, 318, 325, 331, 338, 341, 346, 346, 356, 359, 369, 374, 387, 389, 405, 422, 425, 426, 439, 465, 466, 479, 485, 485, 494, 498, 500, 522, 527, 529, 545, 546, 566, 579, 592, 593, 599, 606, 619, 683, 694, 771, 784, 795, 802, 831, 860], "ζ = 1": [56, 58, 64, 68, 111, 124, 129, 152, 161, 162, 165, 189, 190, 191, 192, 210, 210, 223, 224, 229, 238, 255, 256, 262, 268, 270, 272, 290, 290, 295, 296, 301, 318, 329, 331, 339, 342, 346, 347, 355, 359, 370, 370, 389, 393, 399, 424, 425, 427, 433, 464, 468, 479, 487, 489, 491, 498, 504, 520, 524, 526, 545, 552, 573, 579, 582, 593, 600, 607, 621, 688, 689, 770, 784, 800, 802, 833, 860]}, "(0, ζ, 0)": {"ζ = 0": [0, 0, 0, 109, 109, 114, 129, 152, 158, 174, 174, 188, 193, 199, 206, 206, 210, 215, 226, 230, 238, 252, 255, 259, 268, 272, 274, 275, 289, 289, 301, 301, 318, 320, 330, 336, 343, 344, 346, 350, 353, 364, 380, 386, 388, 420, 423, 425, 426, 439, 461, 465, 480, 481, 481, 490, 497, 502, 512, 532, 542, 544, 545, 552, 584, 593, 599, 600, 604, 657, 671, 697, 717, 773, 802, 813, 844, 860], "ζ = 1/2*": [76, 99, 105, 106, 111, 125, 146, 157, 157, 171, 190, 193, 196, 199, 201, 207, 207, 230, 237, 241, 248, 249, 259, 260, 268, 272, 275, 281, 286, 290, 292, 293, 304, 315, 316, 320, 341, 341, 362, 371, 376, 377, 379, 393, 401, 407, 411, 420, 422, 425, 436, 441, 469, 478, 486, 488, 506, 507, 512, 526, 532, 538, 550, 554, 581, 589, 598, 611, 650, 662, 669, 697, 721, 752, 776, 836, 842, 857], "ζ = 1": [56, 58, 64, 68, 111, 124, 129, 152, 161, 162, 165, 189, 190, 191, 192, 210, 210, 223, 224, 229, 238, 255, 256, 262, 268, 270, 272, 290, 290, 295, 296, 301, 318, 329, 331, 339, 342, 346, 347, 355, 359, 370, 370, 389, 393, 399, 424, 425, 427, 433, 464, 468, 479, 487, 489, 491, 498, 504, 520, 524, 526, 545, 552, 573, 579, 582, 593, 600, 607, 621, 688, 689, 770, 784, 800, 802, 833, 860]}, "(0, 0, ζ)": {"ζ = 0": [0, 0, 0, 108, 109, 114, 131, 152, 158, 170, 174, 188, 199, 201, 206, 207, 210, 215, 226, 228, 238, 252, 259, 260, 270, 272, 275, 277, 289, 297, 301, 301, 304, 330, 331, 336, 343, 344, 346, 353, 364, 375, 380, 381, 396, 408, 420, 425, 426, 443, 446, 461, 480, 481, 483, 495, 497, 502, 532, 533, 538, 542, 545, 584, 587, 593, 594, 599, 606, 633, 681, 697, 757, 773, 783, 802, 830, 860], "ζ = 1/4*": [51, 63, 107, 113, 117, 133, 146, 148, 156, 165, 174, 177, 186, 193, 195, 206, 212, 220, 232, 232, 241, 246, 252, 256, 260, 272, 272, 279, 281, 294, 307, 308, 314, 316, 321, 330, 336, 337, 343, 354, 358, 363, 384, 393, 402, 405, 419, 422, 428, 445, 450, 450, 461, 472, 492, 500, 501, 515, 525, 528, 539, 542, 546, 559, 586, 591, 605, 615, 631, 636, 688, 710, 746, 760, 789, 812, 817, 853], "ζ = 1/2": [94, 94, 116, 116, 126, 126, 143, 143, 169, 169, 171, 171, 181, 181, 211, 211, 224, 224, 226, 226, 239, 239, 255, 255, 265, 265, 270, 270, 289, 289, 294, 294, 317, 317, 329, 329, 336, 336, 348, 348, 370, 370, 378, 378, 395, 395, 408, 408, 429, 429, 449, 449, 469, 469, 502, 502, 509, 509, 532, 532, 533, 533, 554, 554, 590, 590, 614, 614, 641, 641, 719, 719, 730, 730, 803, 803, 833, 833]}}, "density_of_states": {"bin_width_cm-1": 50, "percent_of_modes": [0, 2, 7, 9, 10, 11, 10, 9, 7, 6, 9, 5, 3, 3, 2, 2, 3, 1]}, "mean_frequency_cm-1": 386, "mean_frequency_by_element_cm-1": {"Mg": 336, "Ni": 207, "Nb": 257, "O": 454}, "debye_temperature_of_the_mean_frequency_K": 741, "widest_gap_cm-1": 0, "zero_point_energy_meV_per_atom": 71.8, "vibrational_free_energy_meV_per_atom": {"50 K": 72, "100 K": 71, "200 K": 64, "298 K": 50, "600 K": -27, "1000 K": -185}, "vibrational_entropy_J_per_K_mol_atoms": {"50 K": 0.6, "100 K": 3.2, "200 K": 10.2, "298 K": 16.8, "600 K": 31.5, "1000 K": 43.6}, "isochoric_heat_capacity_J_per_K_mol_atoms": {"50 K": 1.7, "100 K": 6.3, "200 K": 14.2, "298 K": 18.5, "600 K": 22.9, "1000 K": 24.2}, "isochoric_specific_heat_at_298_K_J_per_g_K": 0.571, "mean_on_site_force_constant_N_per_m": {"Mg": 186, "Ni": 169, "Nb": 541, "O": 227}, "rms_displacement_along_one_axis_at_298_K_Å": {"Mg": 0.076, "Ni": 0.07, "Nb": 0.061, "O": 0.076}, "rms_displacement_along_one_axis_at_0_K_Å": {"Mg": 0.05, "Ni": 0.04, "Nb": 0.032, "O": 0.054}, "rms_displacement_by_axis_at_298_K_Å": {"Mg": {"a": 0.085, "b": 0.071, "c": 0.069}, "Ni": {"a": 0.072, "b": 0.071, "c": 0.066}, "Nb": {"a": 0.062, "b": 0.063, "c": 0.059}, "O": {"a": 0.079, "b": 0.076, "c": 0.074}}}, "structure": {"cell": {"a": 18.766, "b": 5.921, "c": 5.117, "beta": 90.69}, "sites": [["Mg", "8f", 0.2292, 0.1409, 0.253], ["Ni", "4e", 0, 0.1454, 0.25], ["Nb", "8f", 0.1141, 0.3297, 0.7551], ["O", "8f", 0.0581, 0.121, 0.9155], ["O", "8f", 0.0692, 0.3878, 0.4162], ["O", "8f", 0.1868, 0.3964, 0.0415], ["O", "8f", 0.19, 0.145, 0.6142]], "relaxed_in": "r²SCAN+U (U = 2.4 eV on Ni)", "starting_structure": "a calculated one from the Materials Project"}, "ground_state": {"method": "r²SCAN+U", "program": "dft", "energy_above_hull_meV_per_atom": 26, "magnetic_order": "ferromagnetic", "kind_of_order_is_decided_in_this_method": false}, "notes_on_the_results": {"notes": ["The optical frequencies at Γ are without the shift of the longitudinal modes, which takes none above the highest.", "The zone's boundary is listed only where a wave doubles the cell. The softest mode there has 49% of its kinetic energy on Nb, 25% on O and 23% on Ni, and moves the atoms mostly along c.", "The spectrum has no gap wider than 6 cm⁻¹.", "The forces are those of its calculated ferromagnetic order at 0 K.", "The remaining notes are on the crystal's structure and ground state.", "The magnetic order is undecided, since the lowest states are too close to rank with confidence."]}, "run_times": {"this_property": ["r²SCAN+U single point, 182 runs (spin-polarised): from 17 s (26 atoms, 64 k-points) to 2.3 min (52 atoms, 32 k-points) on 16 vCPUs, summing to 3.3 h.", "PBEsol+U single point, 2 runs (26 atoms, spin-polarised): 11 s (36 k-points) and 31 s (128 k-points) on 4 vCPUs (AMD EPYC 9R45).", "PBEsol+U relaxation (26 atoms, 36 k-points, spin-polarised, 6 steps): 34 s on 4 vCPUs (Intel Xeon 6975P-C).", "PBEsol+U single point with band energies, 3 runs (26 atoms, 128 k-points, spin-polarised): from 47 s (bands at 20 k-points) to 2.1 min (bands at 61 k-points) on 4 vCPUs (Intel Xeon), summing to 4.8 min.", "PBEsol+U DFPT permittivity and Born charges with their ground state (26 atoms, 36 k-points, 192-point k-mesh for the field's response in a reduced basis, spin-polarised): 2.7 min on 32 vCPUs (AMD EPYC).", "phonopy, phonon spectrum and thermal properties from given force constants (26 atoms): 13 s on 4 vCPUs (AMD EPYC).", "phonopy, phonon density of states from given force constants (26 atoms): 6 s on 4 vCPUs (AMD EPYC).", "phonopy, phonon dispersion from given force constants (26 atoms): 2 s on 4 vCPUs (AMD EPYC).", "Together these used 55 vCPU-hours."]}}